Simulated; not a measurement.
{"formula": "Rb2AgCuBr4Cl2", "space_group": "I4/mmm", "property": "band gap", "method": {"name": "HSE06, without phonons or spin–orbit coupling", "program": "dft", "known_error": "In our tests HSE06 closed several narrow gaps, of up to 0.3 eV, and an optical one of 0.75 eV. A zero can also be false where the real crystal has a lower symmetry."}, "notes": ["The calculation keeps the crystal's symmetry, so it could miss a gap that needs orbitals or charges to order, or atoms to pair.", "The remaining notes are on the crystal's structure and ground state.", "r²SCAN binds monovalent Cu in halides too weakly against divalent Cu and the metal, by 0.3 to 0.5 eV for each Cu atom in our tests against measurement. So it makes the real CuCl, CuBr and CuI unstable, and halides with less Cu too stable.", "By the formula's charges, there are holes on its Cu, its Ag or its anions, which r²SCAN+rVV10 may spread too far. So the real crystal may have moments or a gap, as most other salts with such holes do in our calculations."], "values": {"band_gap_eV": 0.0}, "structure": {"cell": {"a": 7.342, "c": 10.118}, "sites": [["Rb", "4d", 0, 0.5, 0.25], ["Ag", "2a", 0, 0, 0], ["Cu", "2b", 0, 0, 0.5], ["Br", "8h", 0.2654, 0.2654, 0], ["Cl", "4e", 0, 0, 0.2408]], "relaxed_in": "r²SCAN+rVV10", "starting_structure": "a calculated one from the Open Quantum Materials Database"}, "ground_state": {"method": "r²SCAN+rVV10", "program": "dft", "energy_above_hull_meV_per_atom": 17, "band_gap_eV": 0.0, "magnetic_order": "none"}, "notes_on_the_results": {"notes": ["The valence and conduction bands overlap, by at least 0.38 eV."]}, "run_times": {"this_property": ["HSE06 single point with band energies (10 atoms, 75 k-points, bands at 4 k-points): 31 s on 16 vCPUs (Intel Xeon).", "HSE06 single point (10 atoms, 75 k-points): 31 s on 16 vCPUs (Intel Xeon).", "Together these used 17 vCPU-minutes."]}}